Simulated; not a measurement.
{"formula": "RbMgSn", "space_group": "C2/m", "property": "refractive index and optical absorption", "method": {"name": "r²SCAN by independent particles, moved to HSE06's gap, without excitons, local fields, phonons or spin–orbit coupling", "program": "dft", "known_error": "In our tests on 54 crystals with direct gaps over 1.2 eV, it missed the refractive index measured below the gap by 3% on average, while Abbe numbers were about a quarter too high, and absorption near the edge was often only half the measured."}, "notes": ["Coordinates of k are in the reciprocal axes of the conventional cell."], "caution": "Some of these results are doubtful; see the notes after them.", "values": {"refractive_index_at_long_wavelengths": 3.77, "electronic_permittivity": 14.2, "refractive_index_at_589_nm": 4.02, "refractive_index_at_589_nm_by_polarisation": {"at 17° from c": 3.73, "at 23° from a": 4.26, "along b": 4.08}, "birefringence_at_long_wavelengths": 0.705, "birefringence_at_589_nm": 0.534, "abbe_number": null, "onset_of_direct_absorption_at_1_per_μm_eV": 0.6, "onset_above_band_gap_eV": 0.19, "onset_of_direct_absorption_at_10_per_μm_eV": 1.07, "direct_absorption_at_589_nm_per_μm": 30, "efficiency_of_an_ideal_solar_cell_0.5_μm_thick_by_direct_absorption_percent": 9.4}, "structure": {"cell": {"a": 6.656, "b": 7.933, "c": 8.217, "beta": 95.94}, "sites": [["Rb", "4i", 0.2378, 0, 0.3631], ["Mg", "4g", 0, 0.2008, 0], ["Sn", "4i", 0.3156, 0, 0.8485]], "relaxed_in": "r²SCAN", "starting_structure": "a calculated one from the Alexandria database"}, "ground_state": {"method": "r²SCAN", "program": "dft", "energy_above_hull_meV_per_atom": 29, "magnetic_order": "none"}, "notes_on_the_results": {"notes": ["Every transition is moved up by 0.10 eV, which makes the least direct gap 0.55 eV, as in HSE06. The band gap in HSE06 is 0.41 eV, and without phonons nothing is absorbed between the two.", "The transition across r²SCAN's least direct gap, at a point near k = (0.26, 0, 0.27), is allowed: its Kane energy 2|p|²/m is 1.88 eV, as a mean over polarisations.", "Some polarisation reaches 1 per μm at 0.56 eV, and at 1.00 eV all of them do, a spread of 0.44 eV. The first polarisation lies at 30° from a and the last at 39° from c, 87° apart.", "Up to 8 eV, the mean ε₂, smoothed by 0.1 eV, has a peak of 20 at 2.5 eV.", "Light of 589 nm lies above the direct gap, so the index there is the real part of a complex one, which we haven't tested and which can change fast with the wavelength. The mean index rises by 0.1207 from 656 to 486 nm, for an Abbe number of 25.0, which doesn't count, since the crystal absorbs at or near those wavelengths.", "Sunlight (AM1.5G) offers 66.9 mA/cm² above the band gap of 0.41 eV, of which a film 500 nm thick on a mirror, with no reflection at its front, absorbs 62.4 by direct transitions. With only the radiative loss of a perfect absorber with that gap, a film's efficiency would be 9.4%.", "Spin–orbit coupling, which is left out, narrows the least direct gap by 0.08 eV, and may move the onsets by as much.", "The onsets share the error of HSE06's gap. In our tests on 27 semiconductors to which it gave under 1 eV, HSE06 missed the measured gap by 0.2 eV on average.", "The remaining notes are on the crystal's structure and ground state.", "In r²SCAN, a gap as narrow as this crystal's is often half the real one, or less."]}, "run_times": {"this_property": ["HSE06 single point with band energies, 3 runs (6 atoms, 96 k-points): from 25 s (bands at 20 k-points) to 42 s (bands at 7 k-points) on 16 vCPUs (Intel Xeon), summing to 93 s.", "r²SCAN single point with independent-particle optics (6 atoms, 144 k-points, 72-point k-mesh for the optics, 71 bands, k·p interpolation between the k-points): 51 s on 4 vCPUs (Intel Xeon).", "r²SCAN single point with independent-particle optics (6 atoms, 144 k-points, 1 k-point for the optics, 9 empty bands): 22 s on 4 vCPUs (Intel Xeon).", "Together these used 30 vCPU-minutes."]}}